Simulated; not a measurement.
{"formula": "Ra3In2O5Cl2", "space_group": "I4/mmm", "property": "refractive index and optical absorption", "method": {"name": "r²SCAN by independent particles, moved to HSE06's gap, without excitons, local fields, phonons or spin–orbit coupling", "program": "dft", "known_error": "In our tests on 54 crystals with direct gaps over 1.2 eV, it missed the refractive index measured below the gap by 3% on average, while Abbe numbers were about a quarter too high, and absorption near the edge was often only half the measured."}, "notes": ["The onsets share the error of HSE06's gap. In our tests on 31 oxides and halides of Zn, Cd, Ga, In, Ge, Sn or Sb, HSE06's gap was nearly always narrower than the measured one, by 0.55 eV on average.", "The remaining notes are on the crystal's structure and ground state.", "Nearly all the compounds of Ra from which the hull is built are copies of like elements' compounds, so a missing competing phase is likelier than usual.", "The gap of an oxide of Zn, Cd, In or tetravalent Sn in r²SCAN is often half the real one."], "caution": "Some of these results are doubtful; see the notes after them.", "structure": {"cell": {"a": 4.305, "c": 25.809}, "sites": [["Ra", "2a", 0, 0, 0], ["Ra", "4e", 0, 0, 0.1603], ["In", "4e", 0, 0, 0.4197], ["O", "2b", 0, 0, 0.5], ["O", "8g", 0, 0.5, 0.0913], ["Cl", "4e", 0, 0, 0.2954]], "relaxed_in": "r²SCAN", "starting_structure": "a guess, made by putting other elements into another crystal's structure, with its cell estimated from like compounds, by learned potentials and a fit to DFT's volumes"}, "values": {"refractive_index_at_long_wavelengths": 1.95, "electronic_permittivity": 3.79, "refractive_index_at_589_nm": 2.0, "refractive_index_at_589_nm_by_polarisation": {"across c": 2.01, "along c": 1.96}, "birefringence_at_long_wavelengths": 0.037, "birefringence_at_589_nm": 0.047, "abbe_number": null, "onset_of_direct_absorption_at_1_per_μm_eV": 3.28, "onset_above_band_gap_eV": 0.77, "onset_of_direct_absorption_at_10_per_μm_eV": 4.65, "direct_absorption_at_589_nm_per_μm": 0, "efficiency_of_an_ideal_solar_cell_0.5_μm_thick_by_direct_absorption_percent": 1.7}, "ground_state": {"method": "r²SCAN", "program": "dft", "energy_above_hull_meV_per_atom": 0, "magnetic_order": "none"}, "notes_on_the_results": {"notes": ["Every transition is moved up by 0.88 eV, which makes the least direct gap 3.27 eV, as in HSE06. The band gap in HSE06 is 2.51 eV, and without phonons nothing is absorbed between the two.", "The transition across r²SCAN's least direct gap, at Γ, is allowed: its Kane energy 2|p|²/m is 3.81 eV, as a mean over polarisations (5.7 across c and 0.00 along c). That is summed over the 2 transitions within about 0.03 eV of the lowest. Another strong transition lies only 0.15 eV higher, and isn't counted.", "Some polarisation reaches 1 per μm at 3.27 eV, and at 3.42 eV all of them do, a spread of 0.15 eV. By axis, it is first reached at 3.27 eV across c and 3.42 eV along c.", "Up to 10 eV, the mean ε₂, smoothed by 0.1 eV, has peaks of 0.80 at 3.7 eV, 4.0 at 8.4 eV and 4.8 at 9.5 eV.", "The mean index rises by 0.0428 from 656 to 486 nm, for an Abbe number of 23.3, which doesn't count, since with phonons the crystal would absorb some of that light across its indirect gap.", "Sunlight (AM1.5G) offers 6.0 mA/cm² above the band gap of 2.51 eV, of which a film 500 nm thick on a mirror, with no reflection at its front, absorbs 0.8 by direct transitions. With only the radiative loss of a perfect absorber with that gap, a film's efficiency would be 1.7%. With so indirect a gap a real film also absorbs with a phonon's help, as silicon does, and could be far more efficient.", "Spin–orbit coupling, which is left out, narrows the least direct gap by 0.12 eV, and may move the onsets by as much."]}, "run_times": {"this_property": ["HSE06 single point with band energies (12 atoms, 49 k-points, bands at 3 k-points): 26 s on 16 vCPUs (Intel Xeon).", "r²SCAN single point with independent-particle optics, 2 runs (12 atoms, 100 k-points): 35 s (1 k-point for the optics, 35 empty bands) and 8.1 min (62 empty bands, k·p interpolation between the k-points) on 4 vCPUs (Intel Xeon).", "Together these used 42 vCPU-minutes."]}}